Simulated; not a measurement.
{"reaction": "[Ni(C₂H₄NO₂)₂(H₂O)₂] + C₂H₄NO₂⁻ ⇌ [Ni(C₂H₄NO₂)₃]⁻ + 2 H₂O", "what": "Binding of C₂H₄NO₂⁻, to give Ni(II) with 3 × glycinate, at a net charge of −1", "ligand": {"name": "glycinate", "as_a_neutral_molecule": "C₂H₅NO₂", "SMILES_without_its_movable_protons,_and_with_its_donors_numbered": "[NH2:1]CC([O-:2])=[O:3]"}, "about": "An equilibrium in water at 25 °C and infinite dilution, of the sort that decides what wet etches, cleans and polishes dissolve and keep in solution. A complex here has one central atom, and is given in its lowest form found, with whatever number of bound waters that has. Ions and ligands are crossed to fill series, so many of these species would really precipitate, polymerise or react further, or form too slowly to be seen, and none of that is considered.", "series": ["Binding of C₂H₄NO₂⁻, to give M(II) with 3 × glycinate, at a net charge of −1", "Binding of L, with a charge of −1, to give Ni(II) with 3 × L, at a net charge of −1", "Binding of C₂H₄NO₂⁻, to give Ni(II) with n × glycinate, at a net charge of +2 − n"], "method": {"solvent": "There are two models of the water, both inside a continuum. The fuller one gives each solute 12 explicit outer waters, beyond any that are bound to its centre. The other has no outer waters. The continuum has no hydrogen bonds, and hydrates small or highly charged ions too weakly, so without outer waters a reaction that neutralises charge is often too favourable by many powers of ten.", "structures": "The learned potential OrbMol-v2, with a cheap continuum and corrections from DFT, searched the number of bound waters, the donors, the protons' places, the shape and the conformation. The lowest forms were then relaxed in B3LYP-D4 by PySCF, in C-PCM water with SMD's radii, with def2-SVP on H to F, def2-TZVP on heavier atoms (less the main groups' f functions), and diffuse functions on N, chalcogens and halogens. They were ranked by their free energy in ωB97M-V, the main method, less 8 kJ/mol for each bound water, which is our estimate of its gain from outer waters. The lowest was given outer waters, as were any close second and any likely form with one or two more bound waters, which may last only among outer ones. The lowest of those was then taken, by that method and the potential's vibrations, or by DFT's own where those were in doubt. It's used in every method. The model with no outer waters uses the form from which that cluster was begun, which needn't be its own lowest. Except under its clusters, a species is described below as it is with no outer waters.", "outer_waters": "The learned potential searched about 250 arrangements of the outer waters on that form, and B3LYP-D4 relaxed the whole of the likeliest cluster in which the solute keeps its protons and ligands. Its vibrations are from one-sided differences of DFT's forces, less the potential's estimate of their anharmonic error. A solute X has the chemical potential of X(H₂O)₁₂, less that of (H₂O)₁₂ at a twelfth of the liquid's concentration. One minimum so stands for the liquid's many arrangements. Bound waters may come off as it relaxes, which leaves more than 12 outer ones, and those further ones are subtracted at water's own chemical potential. The solute's conformation isn't searched again among the waters, so it may keep an inner hydrogen bond that they would really open. A free ligand, or an ion with only water's ligands, usually has the mean of two or three independent searches. Any CCSD(T) value with outer waters is ωB97M-V's, plus what CCSD(T) changes in the reaction without them, in which each proton is for this counted as H₃O⁺ less H₂O. There is none if a species has another form among the waters.", "free_energies": "All methods share the terms for nuclear motion: a rigid rotor with B3LYP-D4's unscaled harmonic vibrations, from differences of its forces, with Grimme's free-rotor entropy for modes under about 100 cm⁻¹. Small imaginary wavenumbers, which waters' nearly free turns often give, count as real. The terms include the spin's multiplicity and the symmetry number, which for a complex and its clusters is that of its donors on the nearest ideal polyhedron, halved if it's chiral and its ligand isn't. A linear complex has the whole molecule's, if that is larger. Other forms, conformers and orbital degeneracy aren't counted. Solutes are at 1 mol/L, and water is the pure liquid.", "stand_ins": "So it searched again, with a closed-shell element standing in for the centre, for the forms and outer waters of [Ni(C₂H₄NO₂)₃]⁻. DFT relaxed both results with the real element, and the second was taken if it was clearly lower or a new form.", "energies": "Final energies are single points by PySCF, in the def2-TZVPD basis with density fitting, in SMD's continuum of water at 25 °C, with SMD18's radii for Br and I and at least 2 Å for each metal. Elements past Kr have def2's scalar-relativistic core potentials, and there is no other relativity, no spin–orbit coupling and no counterpoise correction. The second continuum is C-PCM, with 1.2 times the van der Waals radii (1.32 Å for H, and at least 2.4 Å for metals) and no surface tensions. The values in a vacuum are on the same structures. There most ions with two or more negative charges don't bind their last electrons, which only the basis holds in. Open shells are unrestricted. Several fillings of the centre's open shell were tried where its levels lie close. ", "water": "With outer waters, a water molecule's chemical potential is the step from (H₂O)₁₂ to (H₂O)₁₃, by the means of about 16 searches of each. Without them, it's that of one molecule in the continuum, at 55.34 mol/L.", "properties": "Charges, spins and Wiberg's bond orders are of ωB97M-V's orbitals in SMD, in intrinsic atomic orbitals that are built on the free atoms' Hartree–Fock orbitals. The frontier levels are that calculation's too, where the lowest empty one is often a diffuse state, and the dipole is about the centre of mass.", "tests": "Of 464 species that were searched again with twice the starts, 13 came out over 14 kJ/mol lower with outer waters, which is 2.5 powers of ten in a constant, and 13 as much higher. The largest fall was 25 kJ/mol. Of 925 searches of outer waters on ions that had several, 1 ended over 25 kJ/mol above their middle one, or the lower of two. Such a stray is left out, but wouldn't be noticed in a complex with a ligand, which nearly always has only one. In 189 reactions with no outer waters, ωB97M-V/def2-QZVPPD was 2.9 kJ/mol from the main method on average (4.2% of their free energies' mean size). In 189 reactions with no outer waters, ωB97M-V by Psi4 was 0.9 kJ/mol from the main method on average (1.3% of their free energies' mean size).", "runs": "The runs below include those on rival forms, whose warnings needn't apply to the forms that are used."}, "results": [{"model": "with 12 outer waters", "equation": "[Ni(C₂H₄NO₂)₂(H₂O)₂] + C₂H₄NO₂⁻ ⇌ [Ni(C₂H₄NO₂)₃]⁻ + 2 H₂O", "known_error": "Against 553 binding constants that were measured, or follow from measured constants, ωB97M-V's values with 12 outer waters were 2.5 powers of ten off on average (50% of their mean size), with a mean error of +1.8. The other methods' average misses were: PBE0-D3(BJ) 3.3, r²SCAN-D4 2.9, CCSD(T) 2.5 (on 131). Between like-charged cases that differ only in the ion or the ligand, the 2741 changes were off by 67% of their measured mean size, and 92% of the 1754 of a power of ten or more had the right sign. Within one oxidation state, the 2708 changes were off by 67% of their measured mean size, and 92% of the 1736 of a power of ten or more had the right sign. The check of ωB97M-V, whose marks were 2 powers of ten, 50% and 85%, was missed. For the 172 with a ligand that we class, like this one, as binding by two donors, the mean error was +2.3, with a standard deviation of 1.8. For the 16 with this case's charges, the mean error was −0.1, with a standard deviation of 2.0. For the 43 with this ion, the mean error was +3.4, with a standard deviation of 2.5. For the 20 with this ligand, the mean error was +0.5, with a standard deviation of 1.9.", "scatter": "Independent searches of one solute's outer waters scatter by about 6 kJ/mol, which here is a standard deviation of about 1.5 in the value.", "log₁₀ K of binding": {"ωB97M-V": 7.8, "PBE0-D3(BJ)": 7.8, "r²SCAN-D4": 6.7}, "agreement": "The 3 methods agree in sign, and span 1.1, or 14% of ωB97M-V's value. They share the structures and the model of the water, whose errors aren't in that spread."}, {"model": "with no outer waters", "equation": "[Ni(C₂H₄NO₂)₂(H₂O)₂] + C₂H₄NO₂⁻ ⇌ [Ni(C₂H₄NO₂)₃]⁻ + 2 H₂O", "known_error": "Against 553 binding constants that were measured, or follow from measured constants, ωB97M-V's values with no outer waters were 9.3 powers of ten off on average (185% of their mean size), with a mean error of +9.3. The other methods' average misses were: PBE0-D3(BJ) 10.0, r²SCAN-D4 10.1, LC-ωPBE-D3(BJ) 10.4, CCSD(T) 9.1 (on 188). Between like-charged cases that differ only in the ion or the ligand, the 2741 changes were off by 121% of their measured mean size, and 93% of the 1754 of a power of ten or more had the right sign. Within one oxidation state, the 2708 changes were off by 120% of their measured mean size, and 93% of the 1736 of a power of ten or more had the right sign. The check of ωB97M-V, whose marks were 2 powers of ten, 50% and 85%, was missed. For the 172 with a ligand that we class, like this one, as binding by two donors, the mean error was +9.8, with a standard deviation of 4.6. For the 16 with this case's charges, the mean error was +8.7, with a standard deviation of 4.2. For the 43 with this ion, the mean error was +9.3, with a standard deviation of 5.4. For the 20 with this ligand, the mean error was +7.0, with a standard deviation of 3.0.", "log₁₀ K of binding": {"ωB97M-V": 9.5, "PBE0-D3(BJ)": 9.9, "r²SCAN-D4": 9.6, "LC-ωPBE-D3(BJ)": 11.0}, "agreement": "The 4 methods agree in sign, and span 1.5, or 16% of ωB97M-V's value. They share the structures and the model of the water, whose errors aren't in that spread.", "in_another_continuum": {"ωB97M-V in C-PCM": 11.0}}], "free_energy's_parts_kJ_per_mol": {"ωB97M-V energy in a vacuum": -175.9, "ωB97M-V SMD solvation": 122.4, "B3LYP-D4 nuclear motion, with spin and symmetry": -0.9, "total with no outer waters": -54.5, "ωB97M-V change to the model with outer waters": 9.9, "total with 12 outer waters": -44.5}, "species": [{"species": "[Ni(C₂H₄NO₂)₂(H₂O)₂]", "spin": "triplet", "spins_tried": ["triplet", "singlet"], "ωB97M-V_⟨S²⟩": 2.004, "coordination_number": 6, "shape": "octahedral", "opposite_each_other": ["H₂O and carboxyl O of C₂H₄NO₂", "H₂O and carboxyl O of C₂H₄NO₂", "amine N of C₂H₄NO₂ and amine N of C₂H₄NO₂"], "bonds_to_the_centre": [{"donor": "carboxyl O of C₂H₄NO₂", "B3LYP-D4_lengths_Å": [2.067, 2.068], "ωB97M-V_bond_orders": [0.18, 0.18]}, {"donor": "amine N of C₂H₄NO₂", "B3LYP-D4_lengths_Å": [2.085, 2.085], "ωB97M-V_bond_orders": [0.21, 0.21]}, {"donor": "H₂O", "B3LYP-D4_lengths_Å": [2.157, 2.158], "ωB97M-V_bond_orders": [0.13, 0.13]}], "ωB97M-V_charges_e": {"Ni": 1.34, "C₂H₄NO₂, on average": -0.75, "H₂O, on average": 0.08}, "ωB97M-V_spin_on_the_centre": 1.74, "most_positive_proton": {"on": "O", "ωB97M-V_charge_e": 0.429, "B3LYP-D4_bond_length_Å": 0.971}, "ωB97M-V_levels_eV": {"highest filled": -9.171, "lowest empty": 0.672}, "ωB97M-V_dipole_D": 20.77, "ωB97M-V_SMD_solvation_energy_kJ_per_mol": -245.1, "B3LYP-D4_zero_point_energy_kJ_per_mol": 497.7, "symmetry_number": 1.0, "searched": {"relaxations by the learned potential": 1056, "constitutions ranked by DFT": 94, "forms that DFT began to relax": 21}, "other_forms": [{"form": "[Ni(C₂H₄NO₂)₂(H₂O)₃]", "spin": "triplet", "shape": "octahedral", "donors": {"amine N of C₂H₄NO₂": 2, "carboxyl O of C₂H₄NO₂": 1, "H₂O": 3}, "free_energy_above_it_with_no_outer_waters_kJ_per_mol": {"ωB97M-V": 28.3, "PBE0-D3(BJ)": 24.3, "r²SCAN-D4": 24.3, "LC-ωPBE-D3(BJ)": 28.7}}, {"form": "[Ni(C₂H₄NO₂)₂]", "spin": "singlet", "shape": "square planar", "donors": {"amine N of C₂H₄NO₂": 2, "carboxyl O of C₂H₄NO₂": 2}, "free_energy_above_it_with_no_outer_waters_kJ_per_mol": {"ωB97M-V": 46.3, "PBE0-D3(BJ)": 37.9, "r²SCAN-D4": 29.2, "LC-ωPBE-D3(BJ)": 14.3}}], "its_clusters_with_outer_waters": [{"hydrogen_bonds_given_to_the_outer_waters": 6, "hydrogen_bonds_taken_from_them": 6, "ωB97M-V_charge_on_them_e": -0.07, "B3LYP-D4_bonds_to_the_centre_Å": {"carboxyl O of C₂H₄NO₂": [2.078, 2.097], "amine N of C₂H₄NO₂": [2.09, 2.091], "H₂O": [2.137, 2.168]}, "ωB97M-V_chemical_potential_less_that_with_no_outer_waters_kJ_per_mol": -16.7}]}, {"species": "C₂H₄NO₂⁻", "spin": "singlet", "most_positive_proton": {"on": "N", "ωB97M-V_charge_e": 0.298, "B3LYP-D4_bond_length_Å": 1.021}, "ωB97M-V_most_negative_donor's_charge_e": -0.8, "ωB97M-V_levels_eV": {"highest filled": -9.152, "lowest empty": 1.204}, "ωB97M-V_dipole_D": 8.14, "ωB97M-V_SMD_solvation_energy_kJ_per_mol": -314.9, "B3LYP-D4_zero_point_energy_kJ_per_mol": 174.2, "symmetry_number": 1, "searched": {"relaxations by the learned potential": 132, "constitutions ranked by DFT": 1, "forms that DFT began to relax": 1}, "its_clusters_with_outer_waters": [{"hydrogen_bonds_given_to_the_outer_waters": 0, "hydrogen_bonds_taken_from_them": 6, "ωB97M-V_charge_on_them_e": -0.44, "ωB97M-V_chemical_potential_less_that_with_no_outer_waters_kJ_per_mol": -21.5}, {"hydrogen_bonds_given_to_the_outer_waters": 0, "hydrogen_bonds_taken_from_them": 6, "ωB97M-V_charge_on_them_e": -0.46, "ωB97M-V_chemical_potential_less_that_with_no_outer_waters_kJ_per_mol": -17.7}, {"hydrogen_bonds_given_to_the_outer_waters": 0, "hydrogen_bonds_taken_from_them": 5, "ωB97M-V_charge_on_them_e": -0.42, "ωB97M-V_chemical_potential_less_that_with_no_outer_waters_kJ_per_mol": -10.9}]}, {"species": "[Ni(C₂H₄NO₂)₃]⁻", "spin": "triplet", "spins_tried": ["triplet", "singlet"], "ωB97M-V_⟨S²⟩": 2.004, "coordination_number": 6, "shape": "octahedral", "opposite_each_other": ["amine N of C₂H₄NO₂ and amine N of C₂H₄NO₂", "amine N of C₂H₄NO₂ and carboxyl O of C₂H₄NO₂", "carboxyl O of C₂H₄NO₂ and carboxyl O of C₂H₄NO₂"], "bonds_to_the_centre": [{"donor": "carboxyl O of C₂H₄NO₂", "B3LYP-D4_lengths_Å": [2.099, 2.102, 2.103], "ωB97M-V_bond_orders": [0.17, 0.16, 0.16]}, {"donor": "amine N of C₂H₄NO₂", "B3LYP-D4_lengths_Å": [2.112, 2.113, 2.114], "ωB97M-V_bond_orders": [0.2, 0.2, 0.2]}], "ωB97M-V_charges_e": {"Ni": 1.32, "C₂H₄NO₂, on average": -0.77}, "ωB97M-V_spin_on_the_centre": 1.72, "most_positive_proton": {"on": "N", "ωB97M-V_charge_e": 0.327, "B3LYP-D4_bond_length_Å": 1.021}, "ωB97M-V_levels_eV": {"highest filled": -8.781, "lowest empty": 0.91}, "ωB97M-V_dipole_D": 13.81, "ωB97M-V_SMD_solvation_energy_kJ_per_mol": -376.0, "B3LYP-D4_zero_point_energy_kJ_per_mol": 553.5, "symmetry_number": 0.5, "searched": {"relaxations by the learned potential": 1344, "constitutions ranked by DFT": 128, "forms that DFT began to relax": 32}, "other_forms": [{"form": "[Ni(C₂H₄NO₂)₃(H₂O)]⁻", "spin": "triplet", "shape": "octahedral", "donors": {"amine N of C₂H₄NO₂": 3, "carboxyl O of C₂H₄NO₂": 2, "H₂O": 1}, "free_energy_above_it_with_no_outer_waters_kJ_per_mol": {"ωB97M-V": 25.2, "PBE0-D3(BJ)": 22.5, "r²SCAN-D4": 20.6, "LC-ωPBE-D3(BJ)": 27.4}}], "B3LYP-D4_harmonic_wavenumbers_cm⁻¹": "36 40 55 84 85 101 125 142 153 164 176 184 186 218 240 274 290 312 394 408 424 491 499 505 564 574 579 587 597 601 720 722 723 906 907 909 934 935 944 1043 1052 1060 1081 1082 1083 1157 1159 1161 1311 1313 1318 1354 1357 1357 1407 1409 1410 1443 1444 1449 1593 1594 1597 1599 1600 1611 3059 3060 3062 3114 3114 3116 3492 3494 3497 3563 3564 3567", "B3LYP-D4_atoms_Å": "Ni 0.000 0.000 0.000; N 0.057 -1.860 -1.005; C 1.419 -2.055 -1.523; C 2.125 -0.725 -1.813; O 1.649 0.321 -1.263; O 3.145 -0.745 -2.537; H -0.213 -2.638 -0.402; H -0.616 -1.847 -1.773; H 1.445 -2.683 -2.426; H 2.023 -2.564 -0.755; N -1.405 0.897 -1.299; C -2.623 1.185 -0.529; C -2.801 0.228 0.656; O -1.771 -0.411 1.048; O -3.929 0.153 1.191; H -1.615 0.264 -2.073; H -1.036 1.751 -1.720; H -3.533 1.165 -1.148; H -2.544 2.196 -0.099; N 1.217 -0.627 1.608; C 1.970 0.536 2.096; C 1.220 1.850 1.852; O 0.285 1.835 0.987; O 1.587 2.866 2.484; H 0.588 -0.974 2.335; H 1.852 -1.395 1.385; H 2.915 0.608 1.535; H 2.229 0.461 3.163", "its_clusters_with_outer_waters": [{"hydrogen_bonds_given_to_the_outer_waters": 3, "hydrogen_bonds_taken_from_them": 10, "ωB97M-V_charge_on_them_e": -0.52, "B3LYP-D4_bonds_to_the_centre_Å": {"carboxyl O of C₂H₄NO₂": [2.083, 2.099, 2.125], "amine N of C₂H₄NO₂": [2.103, 2.109, 2.118]}, "ωB97M-V_chemical_potential_less_that_with_no_outer_waters_kJ_per_mol": -41.5}], "the_first_cluster's_B3LYP-D4_atoms_Å": "Ni 0.000 0.000 0.000; N 0.181 -1.928 -0.836; C 1.612 -2.214 -0.988; C 2.415 -0.942 -1.246; O 1.795 0.169 -1.126; O 3.628 -1.043 -1.530; H -0.273 -2.661 -0.290; H -0.273 -1.914 -1.755; H 1.826 -2.932 -1.795; H 2.000 -2.652 -0.055; N -1.317 0.778 -1.443; C -2.609 1.065 -0.807; C -2.837 0.224 0.450; O -1.815 -0.334 0.967; O -3.990 0.148 0.930; H -1.426 0.099 -2.200; H -0.935 1.622 -1.872; H -3.458 0.920 -1.491; H -2.633 2.116 -0.481; N 1.075 -0.439 1.772; C 0.941 0.698 2.690; C 0.740 2.006 1.934; O 0.229 1.936 0.777; O 1.070 3.087 2.492; H 0.716 -1.289 2.211; H 2.071 -0.584 1.576; H 1.798 0.797 3.371; H 0.041 0.563 3.312; O 1.033 3.644 -2.867; H 0.385 3.841 -2.148; H 1.834 3.367 -2.367; O 1.153 5.471 1.136; H 2.047 5.534 0.768; H 1.140 4.606 1.620; O 3.859 2.791 1.362; H 3.059 3.030 1.860; H 3.576 2.814 0.414; O 2.577 3.259 4.791; H 2.028 3.152 3.979; H 3.484 3.096 4.492; O 3.074 2.582 -1.258; H 3.881 2.271 -1.729; H 2.574 1.736 -1.147; O -1.394 -2.237 2.863; H -1.683 -1.909 3.727; H -1.646 -1.526 2.225; O 4.152 -0.006 1.366; H 4.051 0.974 1.389; H 4.219 -0.226 0.422; O -6.146 1.411 -0.174; H -5.351 0.944 0.187; H -6.595 0.748 -0.719; O -0.563 4.131 -0.654; H -0.343 3.309 -0.154; H -0.034 4.800 -0.170; O 1.060 0.992 -3.743; H 1.368 0.694 -2.863; H 0.878 1.947 -3.585; O -0.682 -1.153 -3.760; H -1.162 -1.277 -4.592; H -0.121 -0.354 -3.898; O 5.124 1.093 -2.380; H 4.582 0.309 -2.107; H 5.155 1.053 -3.347"}], "run_times": ["a search by a learned potential (OrbMol-v2, with a cheap continuum), with single points by B3LYP-D4 in C-PCM water in PySCF, 2 runs (28 to 31 atoms): 618 to 848 s each on 16 vCPUs (AMD EPYC).", "relaxation of the likeliest forms by B3LYP-D4 in C-PCM water, in PySCF, 6 runs (28 to 34 atoms): 659 to 2,241 s each on 16 vCPUs (AMD EPYC, Intel Xeon).", "a search by a learned potential (OrbMol-v2, with a cheap continuum), with single points and forces by B3LYP-D4 in C-PCM water in PySCF, 4 runs (31 to 37 atoms): 1,196 to 3,020 s each on 16 vCPUs (AMD EPYC, Intel Xeon).", "relaxation of the likeliest forms by B3LYP-D4 in C-PCM water, in PySCF, 2 runs (22 atoms): 524 to 539 s each on 8 vCPUs (AMD EPYC).", "a search by a learned potential (OrbMol-v2, with a cheap continuum), with single points by B3LYP-D4 in C-PCM water in PySCF, 2 runs (3 to 9 atoms): 18 to 51 s each on 8 vCPUs (AMD EPYC).", "relaxation of the likeliest forms by B3LYP-D4 in C-PCM water, in PySCF, 2 runs (3 to 9 atoms): 17 to 30 s each on 4 vCPUs (AMD EPYC).", "vibrations by B3LYP-D4 in C-PCM water, in PySCF, 2 runs (3 to 9 atoms): 5 to 64 s each on 4 vCPUs (AMD EPYC, Intel Xeon).", "def2-TZVPD single points in PySCF, in four functionals in SMD water, and in ωB97M-V also in C-PCM and a vacuum, 7 runs (3 to 25 atoms): 11 to 2,073 s each on 4 vCPUs (AMD EPYC).", "def2-TZVPD single points in PySCF, in four functionals in SMD water, and in ωB97M-V also in C-PCM and a vacuum, 11 runs (28 to 31 atoms): 1,071 to 2,105 s each on 8 vCPUs (AMD EPYC, Intel Xeon).", "vibrations by B3LYP-D4 in C-PCM water, in PySCF, 2 runs (19 to 25 atoms): 394 to 1,519 s each on 16 vCPUs (Intel Xeon).", "vibrations by B3LYP-D4 in C-PCM water, in PySCF, 3 runs (28 to 31 atoms): 1,006 to 1,436 s each on 32 vCPUs (AMD EPYC).", "a search of outer waters by a learned potential (OrbMol-v2, with a cheap continuum), 5 runs (45 to 64 atoms): 711 to 1,863 s each on 32 vCPUs (AMD EPYC, Intel Xeon).", "relaxation with outer waters by B3LYP-D4 in C-PCM water, in PySCF, 3 runs (61 to 64 atoms): 1,167 to 2,523 s each on 32 vCPUs (AMD EPYC).", "vibrations with outer waters by B3LYP-D4 in C-PCM water, in PySCF, 14 runs (45 to 64 atoms): 1,414 to 5,484 s each on 32 vCPUs (AMD EPYC, Intel Xeon).", "def2-TZVPD single points in PySCF, in three functionals in SMD water, 2 runs (61 to 64 atoms): 1,470 to 1,648 s each on 32 vCPUs (AMD EPYC, Intel Xeon).", "relaxation with outer waters by B3LYP-D4 in C-PCM water, in PySCF, 3 runs (45 atoms): 525 to 1,038 s each on 16 vCPUs (AMD EPYC).", "def2-TZVPD single points in PySCF, in three functionals in SMD water, 3 runs (45 atoms): 602 to 894 s each on 16 vCPUs (AMD EPYC).", "a search by a learned potential (OrbMol-v2, with a cheap continuum and a closed-shell stand-in for the centre), with single points and forces by B3LYP-D4 in C-PCM water in PySCF, 2 runs (37 atoms): 2,303 to 3,657 s each on 16 vCPUs (AMD EPYC, Intel Xeon).", "a search of outer waters by a learned potential (OrbMol-v2, with a cheap continuum), with a closed-shell stand-in for the centre (64 atoms): 2,041 s on 32 vCPUs (AMD EPYC)."]}